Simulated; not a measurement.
{"formula": "Sc4PdIn3", "space_group": "P4/mmm", "property": "altermagnetism and spin splitting", "method": {"name": "r²SCAN", "program": "our DFT code", "known_error": "Its classing of a given order agreed with a second analysis for all 137 antiferromagnets in our tests, so it is as sure as the calculated order and structure."}, "notes": ["The remaining notes are on the crystal's structure and ground state.", "r²SCAN can give a metal moments that are too large, or that the real one lacks, and can choose the wrong order."], "caution": "The crystal's structure or ground state is in some doubt; see the notes after the results.", "structure": {"cell": {"a": 3.266, "c": 15.975}, "sites": [["Sc", "2g", 0, 0, 0.1026], ["Sc", "2g", 0, 0, 0.3672], ["Pd", "1c", 0.5, 0.5, 0], ["In", "1d", 0.5, 0.5, 0.5], ["In", "2h", 0.5, 0.5, 0.2354]], "relaxed_in": "r²SCAN", "starting_structure": "a calculated one from the Alexandria database"}, "values": {"is_altermagnet": false, "largest_spin_moment_within_a_sphere_μB": 0.36}, "ground_state": {"method": "r²SCAN", "program": "our DFT code", "energy_above_hull_meV_per_atom": 38, "magnetic_order": "antiferromagnetic", "kind_of_order_is_decided_in_this_method": false}, "repeats": [{"of": "an analysis of altermagnetism", "report": ["VASP calculated it again in r²SCAN, from its magnetic order and with no atom moved. The largest moment in an atom's sphere is 0.35 μB, where it was 0.36.", "Spin symmetry: it isn't an altermagnet, since a translation takes one spin's atoms to the other's, which makes the two spins' bands the same at every k-point. None of the orders that the ground state searched is one.", "VASP made no search of its own for magnetic orders."], "run_times": {"this_calculation": ["VASP, r²SCAN single point (16 atoms, 32 k-points, spin-polarised, light settings): 2.0 h on 4 vCPUs (AMD EPYC).", "VASP, r²SCAN single point (16 atoms, 144 k-points, spin-polarised): 2.5 h on 16 vCPUs (AMD EPYC).", "Together these used 49 vCPU-hours."]}}], "notes_on_the_results": {"notes": ["In the calculated order, spins are parallel out to 3.27 Å, and opposed in all of the Sc2–Sc2 pairs at 4.24 Å and in none at 4.62 Å. An element's sites are numbered as they come in the structure. The real crystal's pattern can be another.", "It isn't an altermagnet, since a translation takes one spin's atoms to the other's, which makes the two spins' bands the same at every k-point. None of the orders that were searched is one.", "The remaining notes are on the crystal's structure and ground state.", "The magnetic order is undecided, since the lowest states are too close to rank with confidence."]}}